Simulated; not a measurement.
{"formula": "Ti6Ni16Si7", "space_group": "Fm-3m", "property": "electric field gradients and quadrupole couplings", "method": {"name": "r²SCAN", "program": "our DFT code", "known_error": "In our tests on 74 crystals, 83 quadrupole couplings of various elements lay typically 10% from the measured ones, and within 25% four times in five, though small ones can be far off."}, "notes": ["The gradients are for atoms at rest. Vzz is the tensor's principal value of largest size. A coupling is the size of eQVzz/h, for the isotope's tabulated quadrupole moment Q (Stone, IAEA, INDC(NDS)-0833, 2021). A site's number counts its element's sites in the structure's order."], "caution": "Some of these results are doubtful; see the notes after them.", "structure": {"cell": {"a": 11.086}, "sites": [["Ti", "24e", 0.2978, 0, 0], ["Ni", "32f", 0.1178, 0.1178, 0.1178], ["Ni", "32f", 0.3339, 0.3339, 0.3339], ["Si", "4a", 0, 0, 0], ["Si", "24d", 0, 0.25, 0.25]], "relaxed_in": "r²SCAN", "starting_structure": "a calculated one from the Materials Project"}, "values": {"sites": {"Ti": {"Vzz_1e21_V_per_m2": 2.47, "asymmetry": 0.0, "Vzz_axis": "along ⟨100⟩", "isotope": "49Ti", "quadrupole_coupling_size_MHz": 14.7, "highest_NQR_line_MHz": 3.16}, "Ni1": {"Vzz_1e21_V_per_m2": -1.49, "asymmetry": 0.0, "isotope": "61Ni", "quadrupole_coupling_size_MHz": 5.82, "highest_NQR_line_MHz": 2.91}, "Ni2": {"Vzz_1e21_V_per_m2": 1.06, "asymmetry": 0.0, "isotope": "61Ni", "quadrupole_coupling_size_MHz": 4.15, "highest_NQR_line_MHz": 2.08}, "Si1": {"Vzz_1e21_V_per_m2": 0.0}, "Si2": {"Vzz_1e21_V_per_m2": -2.43, "asymmetry": 0.49}}}, "ground_state": {"method": "r²SCAN", "program": "our DFT code", "energy_above_hull_meV_per_atom": 0, "magnetic_order": "none"}, "notes_on_the_results": {"notes": ["Among the atoms of Ti, Vzz lies along 3 different directions.", "The gradient at Ni1 and Ni2 is less sure than the known error says. In our repeats of gradients over 0.3 × 10²¹ V/m² that passed our other checks, our DFT code's and VASP's sizes differed by over a quarter at 17 of 48 sites of Ni and 12 of 44 of Ir, against 4% of all others.", "At Ni1, Ni2 and Si2, a coarser mesh of k-points may change the gradient by up to a quarter, or by 0.04 × 10²¹ V/m² where it is small."]}, "run_times": {"this_property": ["Our DFT code, r²SCAN single point with electric field gradients (29 atoms, 7×7×7 k-mesh): 15 s on 16 vCPUs (AMD EPYC).", "Our DFT code, r²SCAN single point with electric field gradients (29 atoms, 6×6×6 k-mesh): 35 s on 4 vCPUs (AMD EPYC).", "Together these used 6.3 vCPU-minutes."]}}